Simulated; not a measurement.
{"formula": "PbWF5", "space_group": "C2/c", "property": "band gap", "method": {"name": "HSE06, without phonons or spin–orbit coupling", "program": "dft", "known_error": "In our one test on a magnet of a 4d or 5d metal HSE06's gap was about 2 eV wider than the measured one, and in 44 magnetic insulators of 3d metals it missed by 0.7 eV on average."}, "notes": ["Whether the gap is direct is judged in the zone of the magnetic cell, which is twice as large as the crystal's primitive cell and folds its bands.", "Spin–orbit coupling, which is left out, may narrow this gap.", "In our tests on 186 insulators with lead, it took 0.3 eV off the gap in the median, and up to 1.4.", "Excitations within a partly filled d shell can absorb light far below this gap.", "An atomic sphere holds only a third to three quarters of a 4d or 5d ion's spin.", "The remaining notes are on the crystal's structure and ground state.", "The gap in r²SCAN+U may be too narrow, but a U on Mo or W can also open a gap in a crystal that is really a metal.", "The magnetic orders were compared without spin–orbit coupling, which is strong on W, and can change which is lowest.", "r²SCAN+U can choose the wrong magnetic order, or give one to a crystal that really has none."], "values": {"band_gap_eV": 2.64, "gap_type": "indirect, but nearly direct", "least_direct_gap_eV": 2.66, "band_gap_with_spin_orbit_eV": null, "sizes_of_the_largest_moments_within_atomic_spheres_μB": {"W": 1.47}}, "structure": {"cell": {"a": 9.264, "b": 7.078, "c": 8.09, "beta": 111.21}, "sites": [["Pb", "4e", 0, 0.4728, 0.25], ["W", "4a", 0, 0, 0], ["F", "4e", 0, 0.0823, 0.25], ["F", "8f", 0.0278, 0.29, 0.5473], ["F", "8f", 0.2342, 0.0464, 0.1005]], "relaxed_in": "r²SCAN+U (U = 3 eV on W)", "starting_structure": "a calculated one from the Alexandria database"}, "ground_state": {"method": "r²SCAN+U", "program": "dft", "energy_above_hull_meV_per_atom": 26, "band_gap_eV": 2.9, "band_gap_with_spin_orbit_eV": 2.52, "magnetic_order": "antiferromagnetic"}, "notes_on_the_results": {"notes": ["HSE06 with spin–orbit coupling isn't set up here for magnets. The change that the coupling makes in r²SCAN+U would leave a gap of 2.27 eV, but what it does to this partly filled shell there needn't hold in HSE06."]}, "run_times": {"this_property": ["HSE06 single point with band energies (28 atoms, 18 k-points, bands at 6 k-points, spin-polarised): 34 s on 16 vCPUs (AMD EPYC).", "PBEsol+U single point (28 atoms, 6 k-points, spin-polarised): 5 s on 4 vCPUs (AMD EPYC).", "HSE06 single point (28 atoms, 18 k-points, spin-polarised): 28 s on 16 vCPUs (AMD EPYC).", "Together these used 17 vCPU-minutes."]}}